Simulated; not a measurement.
{"formula": "Hf2ON2", "space_group": "P2_1/c", "property": "orbital make-up of the electronic states", "method": {"name": "r²SCAN, with Löwdin's projections of the states", "program": "our DFT code", "known_error": "In our tests on 61 crystals, our DFT code and VASP agreed within 0.05 eV on a centre and 1 point on a share nine times in ten, but another choice of orbitals often changes a share by 10 to 60% of itself, and typically moves a centre by 0.1 eV, or by 0.3 for an early metal's d and 0.7 for a metal's p."}, "notes": ["Our DFT code projects the states on free atoms' orbitals, made orthogonal by Löwdin's method, and our own script averages over energy, so counts and shares are approximate.", "A shell's centre is the mean energy of the middle 80% of its filled states, over all its element's atoms, and its marks are the means around their 10% and 90% points. Its count includes its share of the bonds, so a formally empty shell has one too.", "What a shell has below the lowest energy that is counted, as in the 2s bands of N, O and F, is left out, so its count can be short.", "Energies are from the valence-band top, and states are counted down to −12 eV. A shell may have gaps between its marks, so its centre is a mean and needn't be a level. Weight in a distant band can pull a mark far out, and the centre too.", "The shares of the highest filled and the lowest empty state are means over any states that are degenerate with them. Those within 0.3 eV can differ, since a flatter band nearby can outweigh that state.", "The rest of the states lies in shells that aren't named, such as most elements' outer s, or in no orbital, as between the atoms. Most metals' empty p shells aren't projected on, so their neighbours' counts and shares take in part of that weight.", "These states are calculated without spin–orbit coupling, which would split Hf 5d.", "The remaining notes are on the crystal's structure and ground state.", "The gap in r²SCAN is typically 20 to 30% too narrow, by our tests."], "values": {"filled_shells": {"Hf 5d": {"electrons_per_atom": 1.9, "centre_eV": -3.64, "lower_mark_eV": -5.7, "upper_mark_eV": -1.4}, "O 2p": {"electrons_per_atom": 4.9, "centre_eV": -4.31, "lower_mark_eV": -5.8, "upper_mark_eV": -1.5}, "N 2p": {"electrons_per_atom": 4.2, "centre_eV": -2.42, "lower_mark_eV": -4.8, "upper_mark_eV": -0.8}}, "shares_within_0.3_eV_of_the_valence_band_top_percent": {"N 2p": 74, "O 2p": 16, "Hf 5d": 7, "the rest": 3}, "shares_within_0.3_eV_of_the_conduction_band_bottom_percent": {"Hf 5d": 73, "N 2p": 11, "O 2p": 5, "the rest": 11}, "shares_of_the_highest_filled_state_percent": {"N 2p": 70, "O 2p": 23, "Hf 5d": 5, "the rest": 2}, "shares_of_the_lowest_empty_state_percent": {"Hf 5d": 72, "N 2p": 11, "O 2p": 4, "the rest": 13}}, "structure": {"cell": {"a": 5.815, "b": 6.657, "c": 6.022, "beta": 91.88}, "sites": [["Hf", "4e", 0.2313, 0.1304, 0.3913], ["Hf", "4e", 0.2553, 0.6217, 0.4178], ["O", "4e", 0.3451, 0.6134, 0.0838], ["N", "4e", 0.0101, 0.6271, 0.7372], ["N", "4e", 0.3688, 0.1355, 0.0847]], "relaxed_in": "r²SCAN", "starting_structure": "a calculated one from the Materials Project"}, "ground_state": {"method": "r²SCAN", "program": "our DFT code", "energy_above_hull_meV_per_atom": 94, "magnetic_order": "none"}, "notes_on_the_results": {"notes": ["The remaining notes are on the crystal's structure and ground state.", "The crystal lies 94 meV per atom above another structure of this formula, one from the Materials Project in space group P1."]}, "run_times": {"this_property": ["Our DFT code, r²SCAN single point with density of states (20 atoms, 80 k-points, 810-point k-mesh for the density of states): 69 s on 16 vCPUs (Intel Xeon)."]}}